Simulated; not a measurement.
{"formula": "SrMg3Ga", "space_group": "P2_1/m", "property": "surface energy and work function", "of": {"face": "(1 0 0)", "termination": "Mg, with Sr at 0.73 Å beneath it as cut"}, "method": {"name": "r²SCAN on a slab", "program": "dft", "known_error": "In our r²SCAN tests, work functions were 0.2 eV too low on average and up to 0.7 (37 faces of 16 crystals), and five elements' mean surface energies within 21% of measurement; compounds' are untested."}, "notes": ["The surface stress is rough: in our test on one face of a metal, it went from 0.8 to 1.9 N/m with the mesh and the thickness.", "The cut breaks 16.6 Sr–Mg (3.72 to 4.01 Å), 11.1 Mg–Mg (3.24 to 3.26 Å) and 5.5 Sr–Sr (4.15 Å) bonds per nm², for the two new faces together.", "The slab is bare and stoichiometric. A learned potential (PET-OMat) chose its cut and starting positions, from which r²SCAN relaxed it. A reconstruction may have been missed, and no other thickness was tried."], "structure": {"cell": {"a": 7.611, "b": 4.515, "c": 7.995, "beta": 106.48}, "sites": [["Sr", "2e", 0.1949, 0.25, 0.1777], ["Mg", "2e", 0.0952, 0.25, 0.6421], ["Mg", "2e", 0.6517, 0.25, 0.4741], ["Mg", "2e", 0.6507, 0.25, 0.1035], ["Ga", "2e", 0.4774, 0.25, 0.7429]], "relaxed_in": "r²SCAN", "starting_structure": "a calculated one from the Alexandria database", "slab": {"atoms": 20, "thickness_A": 14.6, "surface_cell": {"a": 4.51, "b": 7.99, "gamma": 90.0}}}, "values": {"surface_energy_J_per_m2": 0.65, "work_function_eV": 3.05, "tensile_surface_stress_averaged_over_directions_N_per_m": 0.1, "outer_atoms_move_out_from_slab_middle_A": {"Mg": -0.24}}, "ground_state": {"method": "r²SCAN", "program": "dft", "energy_above_hull_meV_per_atom": 26, "magnetic_order": "none"}, "run_times": {"this_property": ["The learned potential PET-OMat, first guess at the structure, which DFT may not use (10 atoms): 8 s on 4 vCPUs (AMD EPYC).", "The learned potential PET-OMat, screening and relaxations of candidate slabs, 3 runs (at most 112 atoms): from 52 s (1 face) to 3.2 min (12 faces) on 16 vCPUs (AMD EPYC), summing to 5.0 min.", "r²SCAN relaxation in a fixed cell, 3 runs (cell with vacuum, 4 steps): from 25 s (20 atoms, 40 k-points) to 61 s (30 atoms, 32 k-points) on 16 vCPUs (Intel Xeon), summing to 1.9 min.", "r²SCAN single point, 6 runs: from 18 s (10 atoms, 792 k-points) to 68 s (30 atoms, 72 k-points, cell with vacuum) on 16 vCPUs (Intel Xeon), summing to 3.3 min.", "Together these used 2.7 vCPU-hours.", "These runs were for 3 cuts of its faces together."]}}